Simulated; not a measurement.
{"formula": "Ga7AlSb8", "space_group": "F-43m", "property": "point defect", "of": {"defect": "Sb on Ga's site", "site": ["Ga", "4a", 0, 0, 0]}, "method": {"name": "HSE06 supercell at one k-point, with the atoms relaxed from where r²SCAN+rVV10 left them after a search in PBEsol, and corrected for its size, with r²SCAN+rVV10's changes of energy in a larger supercell of 128 atoms", "program": "VASP 6.6.1, with our DFT code for the band gap and the permittivities, and pydefect 0.10.1 for the correction", "known_error": "This sort of defect wasn't checked systematically, but donors' levels deeper than 0.1 eV were 0.3 eV from measured ones on average, and anion vacancies' 0.5 eV; those tests had no larger supercell and no relaxation in the hybrid."}, "notes": ["Only the nearest neighbours are listed, so longer bonds may be left out. An element's sites are numbered in the order in which the structure lists them.", "The remaining notes are on the crystal's structure and ground state.", "Without spin–orbit coupling, a narrow gap in r²SCAN+rVV10 of a compound of Sb, Te, Hg or Tl can be too wide as well as too narrow.", "With spin–orbit coupling a gap in r²SCAN+rVV10 is usually too narrow, so it needn't be nearer the real one than the gap without."], "caution": "Some of these results are doubtful; see the notes after them.", "values": {"host_band_gap_eV": 0.93, "stable_charges": [2, 1, 0], "further_charges_may_be_stable": true, "transition_levels": [{"charges": "+2/+1", "above_valence_band_eV": 0.45, "below_conduction_band_eV": 0.48}, {"charges": "+1/0", "above_valence_band_eV": 0.82, "below_conduction_band_eV": 0.11}], "capture_of_a_carrier": {"charge_before": 2, "captures": "electron", "zero_phonon_line_eV": 0.48, "relaxation_energy_eV": 0.13, "mean_phonon_energy_meV": 18, "huang_rhys_factor": 7.5, "classical_barrier_to_nonradiative_capture_eV": 0.23, "emission_peak_if_radiative_eV": 0.35, "emission_width_at_300_K_eV": 0.2}}, "structure": {"cell": {"a": 12.222}, "sites": [["Ga", "4a", 0, 0, 0], ["Ga", "24g", 0.0002, 0.25, 0.25], ["Al", "4b", 0.5, 0.5, 0.5], ["Sb", "16e", 0.3746, 0.3746, 0.3746], ["Sb", "16e", 0.875, 0.875, 0.875]], "relaxed_in": "r²SCAN+rVV10", "starting_structure": "an ordered model of a disordered alloy, made by putting other elements into a structure from the Materials Project or the Crystallography Open Database and relaxing it with the learned potential PET-OMat"}, "ground_state": {"method": "r²SCAN+rVV10", "program": "our DFT code", "energy_above_hull_meV_per_atom": 1, "magnetic_order": "none"}, "notes_on_the_results": {"notes": ["Charges from +2 to 0 were calculated, in a supercell of 64 atoms whose images lie 12.2 Å apart. There, at one mean-value k-point, away from Γ, VASP relaxed 22 defect structures with PBEsol, and then, with r²SCAN+rVV10, the best at each charge that the defect held. A relaxation stops, often at its first step in the second functional, once it is predicted to gain under 4 meV more in the first or 8 meV in the second, and that gain is counted. One that runs out of steps may have up to 50 meV left. The size correction (after Kumagai and Oba) uses a static permittivity of 15.6. Each of two sites of Ga had its own search through the charges. The numbers here are for the site Ga1, on which the defect costs least in r²SCAN+rVV10, to within 0.05 eV, at a charge of 0.", "VASP then relaxed the perfect cell and three of the defect's structures in HSE06, on the same lattice but without dispersion forces. The perfect cell's atoms hardly moved. The valence-band top is the perfect cell's highest level, moved by r²SCAN's step from its k-point to the true top, and the gap of 0.9 eV is HSE06's by our DFT code. These values leave out spin–orbit coupling, which narrows the ground state's gap by 0.21 eV.", "With r²SCAN+rVV10, VASP also relaxed the states that are stable or nearly so in a larger supercell, of 128 atoms whose images lie 17.3 Å apart, and corrected them likewise. That changed their energies by +0.02 eV at +2, +0.07 eV at +1 and +0.26 eV at 0. HSE06 wasn't run in that cell, and its energies at those charges are given the same changes. A still larger cell might move a level by up to as much again, either way.", "As the Fermi level rises through the gap, the defect's charge goes from +2 to +1, then 0. (+2/+1) lies 0.45 eV above the valence-band top and 0.48 eV below the conduction-band bottom. (+1/0) lies 0.82 eV above the valence-band top and 0.11 eV below the conduction-band bottom. No negative state was found to be stable in the gap.", "Counting from the valence-band top, the study from r²SCAN+rVV10's energies, in the same gap, has (+2/+1) at 0.29 eV; (+1/0) at 0.66 eV.", "At a charge of +2, it has 4 Sb at 2.80 Å, where Ga had 4 Sb at 2.65 Å. At a charge of +1, with one unpaired electron and 65% of the atoms' spin on four Sb, it has 4 Sb at 2.83 to 2.86 Å, where Ga had 4 Sb at 2.65 Å. At a charge of 0, it has 4 Sb at 2.86 Å, where Ga had 4 Sb at 2.65 Å, and lies 0.3 Å off the site.", "The defect's own relaxation in HSE06 gained 0.01 eV at +2, 0.01 eV at +1 and 0.01 eV at 0.", "At a charge of +2 the defect can capture an electron from the conduction-band bottom, which frees 0.48 eV. The atoms then move, by 2.8 amu^½ Å in mass-weighted distance, and give 0.13 eV to phonons, so the emission peaks at 0.35 eV. By the forces that set off that motion, the phonons' mean energy is 18 meV, and so the Huang–Rhys factor is 7.5. That makes the band 0.11 eV wide at half its height in the cold, and 0.20 eV at 300 K. The two states' parabolas cross 0.23 eV up, which is the classical barrier to capture without light. Any error in HSE06's gap passes into these energies. Stiff modes rule the phonons' mean energy, so the Huang–Rhys factor is a lower bound. In our one test, HSE06 put the emission of C in GaN 0.6 eV too low.", "No run was made at a negative charge, since the search stops where PBEsol shows no level of the defect's own for more electrons, so such a state isn't ruled out.", "The levels on the other site are only for information, and are from r²SCAN+rVV10's energies in the first supercell, counted from HSE06's valence-band top. On Ga2 it costs 0.01 eV more in mid-gap, and has (+2/+1) at 0.23 eV; (+1/0) at 0.48 eV."]}, "run_times": {"this_property": ["Our DFT code, r²SCAN single point, 2 runs (16 atoms): 11 s (3×3×3 k-mesh) and 19 s (5×5×5 k-mesh) on 4 vCPUs (AMD EPYC).", "Our DFT code, r²SCAN single point with band energies (16 atoms, 4×4×4 k-mesh, bands at 32 k-points): 13 s on 16 vCPUs (AMD EPYC).", "Our DFT code, r²SCAN single point with band energies, 3 runs (16 atoms, 4×4×4 k-mesh): from 15 s (bands at 4 k-points) to 25 s (bands at 11 k-points) on 4 vCPUs (AMD EPYC), summing to 61 s.", "Our DFT code, HSE06 single point with band energies (16 atoms, 4×4×4 k-mesh, bands at 1 k-point): 1.8 min on 16 vCPUs (AMD EPYC).", "Our DFT code, r²SCAN DFPT Γ-point phonons, permittivity and Born charges with their ground state (16 atoms, 5×5×5 k-mesh, further k-points of its own for the field's response): 2.7 min on 16 vCPUs (AMD EPYC).", "pydefect, finite-size charge corrections, 22 runs: 2 to 4 s each on 4 vCPUs, summing to 59 s.", "Its runs, timed or not, include those on the perfect crystal, and the semilocal search for the defect's structures."]}}